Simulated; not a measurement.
{"formula": "LaTe2", "space_group": "Pma2", "property": "band gap", "method": {"name": "HSE06, without phonons or spin–orbit coupling, but for the values that name the coupling", "program": "dft", "known_error": "In our tests HSE06 closed several narrow gaps, of up to 0.3 eV, and an optical one of 0.75 eV. A zero can also be false where the real crystal has a lower symmetry."}, "notes": ["The calculation keeps the crystal's symmetry, so it could miss a gap that needs orbitals or charges to order, or atoms to pair.", "The remaining notes are on the crystal's structure and ground state.", "A measured crystal that otherwise matches it is reported with a distortion to a lower symmetry, which the calculated one lacks."], "caution": "The crystal's structure or ground state is in some doubt; see the notes after the results.", "structure": {"cell": {"a": 9.173, "b": 4.559, "c": 9.192}, "sites": [["La", "2a", 0, 0, 0], ["La", "2c", 0.25, 0.4763, 0.4528], ["Te", "2a", 0, 0, 0.36], ["Te", "2b", 0, 0.5, 0.7276], ["Te", "2c", 0.25, 0.494, 0.093], ["Te", "2c", 0.25, 0.9426, 0.7262]], "relaxed_in": "r²SCAN+rVV10", "starting_structure": "a calculated one from the Materials Project"}, "values": {"band_gap_eV": 0.0, "band_gap_with_spin_orbit_eV": 0.0}, "ground_state": {"method": "r²SCAN+rVV10", "program": "dft", "energy_above_hull_meV_per_atom": 0, "band_gap_eV": 0.0, "band_gap_with_spin_orbit_eV": 0.0, "magnetic_order": "none"}, "notes_on_the_results": {"notes": ["The valence and conduction bands overlap, by at least 0.07 eV.", "When HSE06 is made self-consistent with spin–orbit coupling, any gap is still under 0.05 eV.", "The remaining notes are on the crystal's structure and ground state.", "The ground state's bands, in r²SCAN+rVV10, touch or overlap only slightly, and that functional can close a real gap."]}, "run_times": {"this_property": ["HSE06 single point with band energies (12 atoms, 54 k-points, bands at 6 k-points): 89 s on 16 vCPUs (AMD EPYC).", "HSE06+SOC single point with band energies (12 atoms, 54 k-points, bands at 1 k-point): 7.5 min on 16 vCPUs (AMD EPYC).", "Together these used 2.4 vCPU-hours."]}}